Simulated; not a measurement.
{"formula": "Sb2Te3", "space_group": "R-3m", "property": "the optical frequencies, with the atoms that move in each", "method": {"name": "lattice dynamics at Γ, starting from the crystal as relaxed in PBE", "program": "our DFT code", "run_in": "PBE", "as_run": ["Our DFT code calculated the vibrations at Γ by perturbation theory in PBE, for the relaxed crystal."], "in_general": "The harmonic frequencies at the zone centre of the primitive cell are calculated in the ground state's own method and magnetic order, for a metal or an insulator. They leave out the longitudinal shift, anharmonicity and the rest of the zone, so they can't show that a crystal is stable. Against 15 or more crystals' measurements, r²SCAN's and HSE06's highest frequency was typically 2 or 3% off, more if soft. Our DFT code gives the force constants, or VASP the forces on displaced atoms, from which our own scripts take them. The scripts impose the crystal's symmetry and the acoustic sum rule, and find the modes."}, "notes": ["Our DFT code calculated the vibrations at Γ by perturbation theory in PBE, for the relaxed crystal."], "structure": {"cell": {"a": 4.333, "c": 31.762}, "sites": [["Sb", "6c", 0, 0, 0.3961], ["Te", "3a", 0, 0, 0], ["Te", "6c", 0, 0, 0.217]], "relaxed_in": "PBE", "starting_structure": "a measured one from the Crystallography Open Database"}, "values": {"lowest_optical_vibration_at_Γ_in_cm⁻¹": 44, "highest_vibration_at_Γ_without_the_longitudinal_shift_in_cm⁻¹": 164}, "notes_on_the_results": {"notes": ["Optical vibrations at Γ in cm⁻¹, each with the element that has the largest share of its kinetic energy: 44 (×2, 55% Sb), 62 (65% Te), 67 (×2, 60% Sb), 97 (×2, 99% Te), 106 (98% Te), 111 (×2, 55% Te), 149 (59% Sb), 164 (65% Sb). In a polar crystal these are the transverse frequencies.", "Each element's frequency in cm⁻¹, if one of its atoms moved in every primitive cell, all in step, with the other atoms held, as a root mean square over sites and directions: Sb 92 and Te 88. The root mean square of all the frequencies at Γ, with the three acoustic ones as zero, is 90 cm⁻¹."]}, "run_times": {"this_calculation": ["Our DFT code, PBE DFPT Γ-point phonons with their ground state, 2 runs (5 atoms): 79 s (338 k-points) and 7.5 min (968 k-points) on 16 vCPUs."]}}